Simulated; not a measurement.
{"formula": "Sr2CeUO6", "space_group": "P2_1/c", "property": "refractive index and optical absorption", "method": {"name": "r²SCAN+U by independent particles, moved to HSE06's gap, without excitons, local fields, phonons or spin–orbit coupling", "program": "dft", "known_error": "We have no test on magnets, and in our tests on 54 other crystals with direct gaps over 1.2 eV, it missed the refractive index measured below the gap by 3% on average."}, "notes": ["Spin–orbit coupling, which is left out, splits a partly filled f shell, and may change the gap and this spectrum markedly.", "The onsets share the error of HSE06's gap. We have no test on such magnets, and in our tests on four magnetic dioxides of actinides HSE06 missed the measured gap by 0.3 eV on average.", "Coordinates of k are in the reciprocal axes of the conventional cell.", "The remaining notes are on the crystal's structure and ground state.", "The ground state's moments on uranium are the spins alone, without the orbital moments that spin–orbit coupling brings. The real moments on uranium, and their order, may be quite different, or they may vanish.", "In our tests on UO₂, CeO₂ and CeF₃, the gap in r²SCAN+U was about 1 to 3 eV too narrow (against the measured gaps in Chen and Kaltsoyannis, J. Phys. Chem. C 126, 11426, 2022; Lukens et al., Chemical Science, 2023; and Itoh et al., Journal of Luminescence, 2009).", "With spin–orbit coupling a gap in r²SCAN+U is usually too narrow, so it needn't be nearer the real one than the gap without.", "r²SCAN+U can choose the wrong magnetic order, or give one to a crystal that really has none."], "structure": {"cell": {"a": 6.026, "b": 6.212, "c": 10.532, "beta": 124.87}, "sites": [["Sr", "4e", 0.2616, 0.0484, 0.7478], ["Ce", "2a", 0, 0, 0], ["U", "2d", 0.5, 0, 0.5], ["O", "4e", 0.1516, 0.0506, 0.2639], ["O", "4e", 0.2665, 0.6876, 0.0552], ["O", "4e", 0.3805, 0.214, 0.0661]], "relaxed_in": "r²SCAN+U (U = 1 eV on Ce and 1 eV on uranium)", "starting_structure": "a calculated one from the Alexandria database"}, "values": {"refractive_index_at_long_wavelengths": 1.92, "electronic_permittivity": 3.69, "refractive_index_at_589_nm": 1.95, "refractive_index_at_589_nm_by_polarisation": {"nearly perpendicular to the ab plane": 1.94, "along b": 1.95, "at 4° from a": 1.96}, "birefringence_at_long_wavelengths": 0.019, "birefringence_at_589_nm": 0.02, "abbe_number": 39, "onset_of_direct_absorption_at_1_per_μm_eV": 3.23, "onset_above_band_gap_eV": 0.41, "onset_of_direct_absorption_at_10_per_μm_eV": 6.31, "direct_absorption_at_589_nm_per_μm": 0, "efficiency_of_an_ideal_solar_cell_0.5_μm_thick_by_direct_absorption_percent": 1.4}, "ground_state": {"method": "r²SCAN+U", "program": "dft", "energy_above_hull_meV_per_atom": 0, "magnetic_order": "ferrimagnetic"}, "notes_on_the_results": {"notes": ["Every transition is moved up by 1.80 eV, which makes the least direct gap 3.06 eV, as in HSE06. The band gap in HSE06 is 2.82 eV, and without a phonon or the flip of a spin nothing is absorbed between the two.", "The transition across r²SCAN+U's least direct gap, at the zone-boundary point k = (0.5, 0, 0), is forbidden or nearly so: its Kane energy 2|p|²/m is under 0.01 eV. No transition at that point up to 3.0 eV higher has a mean Kane energy of 1 eV.", "Some polarisation reaches 1 per μm at 3.14 eV, and each has done so by 3.32 eV. But they don't all reach it at once until 4.71 eV.", "Up to 10 eV, the mean ε₂, smoothed by 0.1 eV, has peaks of 0.23 at 5.1 eV, 3.8 at 6.9 eV and 5.9 at 9.0 eV.", "Sunlight (AM1.5G) offers 2.9 mA/cm² above the band gap of 2.82 eV, of which a film 500 nm thick on a mirror, with no reflection at its front, absorbs 0.6 by direct transitions. With only the radiative loss of a perfect absorber with that gap, a film's efficiency would be 1.4%. That is as uncertain as the absorption near the edge.", "The shift exceeds the gap that it corrects, so the strength of the absorption near the edge is uncertain. Where that absorption is strong, the index is uncertain too, even at long wavelengths. In a magnet one shift for all transitions is crude, and those within an ion's own shell, which colour many such crystals, are missing. With uranium, spin–orbit coupling could lower the edge by anything from almost nothing to about 1.2 eV, and no value from this spectrum is corrected for that. If p, d or f levels of uranium form a band edge, spin–orbit coupling mixes them, which can brighten a weak or forbidden transition, though not one that parity forbids, and can shrink the spread between polarisations. r²SCAN+U misplaces the f levels of Ce and uranium, so the transitions from or to them are unreliable."]}, "run_times": {"this_property": ["HSE06 single point with band energies, 2 runs (20 atoms, 24 k-points, bands at 5 k-points, spin-polarised): 6.9 to 11 min each on 16 vCPUs (Intel Xeon).", "PBEsol+U single point, 2 runs (20 atoms, 8 k-points, spin-polarised): 33 to 84 s each on 4 vCPUs (Intel Xeon).", "PBEsol+U search for the lowest filling of the orbitals (20 atoms, 8 k-points, spin-polarised, light settings): 1.7 min on 4 vCPUs (Intel Xeon).", "r²SCAN+U single point with independent-particle optics, 2 runs (20 atoms, 120 k-points, spin-polarised): 2.0 min (1 k-point for the optics, 95 empty bands) and 27 min (135 empty bands, k·p interpolation between the k-points) on 16 vCPUs (Intel Xeon).", "Together these used 13 vCPU-hours."]}}